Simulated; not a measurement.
{"formula": "Ni", "space_group": "Fm-3m", "property": "relaxed structure and ground state", "method": {"name": "vdW-DF2", "program": "VASP 6.6.1", "in_general": "The crystal is relaxed with density functional theory in VASP, a plane-wave PAW code, using vdW-DF2, a nonlocal van der Waals functional, with spin. DFT starts from a learned potential's guess (PET-MAD or PET-OMat) where that lies near the starting structure, and from the starting structure too where the guess goes far. A few collinear magnetic orders are tried wherever a moment survives, and the relaxation keeps the starting symmetry unless such an order lowers it. All this is at 0 K, for perfectly ordered crystals, without zero-point energy, spin–orbit coupling or a Hubbard U. VASP gives the energies, forces and stresses, and our own optimiser moves the atoms and the cell, with the stress corrected for the finite cutoff.", "caveats": ["This functional's exchange is a GGA's, which makes a magnetic insulator's gap far too narrow, or closes it. In our test rev-vdW-DF2 gave NiCl₂ 1.0 eV, where HSE06 gave 4.2."]}, "notes": ["This functional's exchange is a GGA's, which makes a magnetic insulator's gap far too narrow, or closes it. In our test rev-vdW-DF2 gave NiCl₂ 1.0 eV, where HSE06 gave 4.2."], "structure": {"cell": {"a": 3.614}, "sites": [["Ni", "4a", 0, 0, 0]], "relaxed_in": "vdW-DF2", "starting_structure": "a measured one from the Crystallography Open Database", "before_relaxation": {"space_group": "Fm-3m", "cell": {"a": 3.524}, "sites": [["Ni", "4a", 0, 0, 0]]}}, "values": {"volume_Å3_per_atom": 11.8, "density_g_per_cm3": 8.26, "formation_energy_eV_per_atom": 0.0, "band_gap_eV": 0.0, "magnetic_order": "ferromagnetic", "net_spin_moment_μB_per_formula_unit": 0.62, "largest_atomic_spin_moment_μB": 0.66}, "measured": ["Measured at 293 K: a = 3.524 Å (Suh et al., Journal of Materials Science, 1988; COD 9013024). The relaxed volume is 7.9% larger."], "notes_on_the_results": {"notes": ["Relaxed Ni: space group Fm-3m, 1 atom in the primitive cell, 11.80 Å³ per atom, 8.26 g/cm³", "Neighbours: Ni has 12 Ni at 2.56 Å [cuboctahedron].", "Formation energy: 0.000 eV per atom, from ferromagnetic fcc Ni (space group Fm-3m).", "Magnetism: ferromagnetic, with a net moment of 0.62 μB per formula unit (μ₀M = 0.610 T). The moments within atomic spheres, whose radii are about 0.4 of each atom's shortest bond and so grow with it, are Ni 0.66 μB.", "This is the lowest state found from seven collinear starts. On the structure relaxed from parallel spins, rougher runs with fewer k-points give the states these energies in meV per Ni, by the share of Ni–Ni pairs that are opposed: parallel, 0; 1/4 at 2.56 Å (0.5 μB on Ni), +41; 1/3 at 2.56 Å (0.4 μB on Ni), +52; half at 2.56 Å (0.3 μB on Ni), +52. With each relaxed and with the full k-points, the best other state of short period lies 52 meV per Ni higher. An order that turns over less often, as with two layers up and two down, or unevenly, as with one spin in four, lies closer to parallel spins, at +41 meV per Ni in the rougher runs, but isn't counted as the best other state. The list leaves out further states, from +56 up.", "Band gap (vdW-DF2): none, so it is a metal. The density of states at the Fermi level, averaged over about 0.1 eV, is 1.83 per eV per atom. Its spin polarisation is 81%, in favour of the minority spin."]}, "run_times": {"this_calculation": ["VASP, vdW-DF2 single point, 10 runs (light settings): from 10 s (1 atom, 15×15×15 k-mesh) to 83 s (4 atoms, 864 k-points, spin-polarised) on 16 vCPUs, summing to 5.7 min.", "The learned potential PET-OMat, finite-difference Hessian to precondition DFT's relaxation, 3 runs: from 8 s to 13 s (both of those: 1 atom) on 4 vCPUs (Intel Xeon), summing to 31 s.", "VASP, vdW-DF2 relaxation, 3 runs (spin-polarised): from 36 s (1 atom, 16×16×16 k-mesh, 2 steps) to 3.9 min (2 atoms, 5,324 k-points, 3 steps) on 16 vCPUs, summing to 6.0 min.", "VASP, vdW-DF2 single point with band energies (1 atom, 21×21×21 k-mesh, bands at 298 k-points, spin-polarised): 30 s on 16 vCPUs (AMD EPYC).", "Together these used 3.3 vCPU-hours."]}}